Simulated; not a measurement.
{"formula": "KCdZn2(BO3)2F", "space_group": "P-31c", "property": "large polarons", "method": {"name": "r²SCAN, by Fröhlich's model and Feynman's solution of it, from the band masses, the Born charges and the vibrations at Γ", "program": "dft", "known_error": "In our tests on six simple semiconductors and halides, the electrons' coupling lay within 20% of the value that follows from measurements in five (listed by Devreese, arXiv:cond-mat/0004497) and was half of it in CuCl (whose measured phonon we took from memory), and holes, edges of d or f bands and compounds of Pb, Bi or Po weren't tested."}, "notes": ["Masses are in electron masses, at the polar phonons' energy from each band edge, and α is the Fröhlich coupling. The model leaves out short-range forces, which can trap a carrier whatever its α.", "Here k is in the reciprocal vectors of the cell that is given.", "The remaining notes are on the crystal's structure and ground state.", "The gap in r²SCAN is typically 20 to 30% too narrow, by our tests."], "structure": {"cell": {"a": 5.026, "c": 15.094}, "sites": [["K", "2a", 0, 0, 0.25], ["Cd", "2b", 0, 0, 0], ["Zn", "4f", "1/3", "2/3", 0.1165], ["B", "4f", "1/3", "2/3", 0.5953], ["O", "12i", 0.0671, 0.3856, 0.5956], ["F", "2c", "1/3", "2/3", 0.25]], "relaxed_in": "r²SCAN", "starting_structure": "a measured one from the Crystallography Open Database"}, "values": {"electron_frohlich_coupling": 2.68, "electron_polaron_binding_meV": 137, "electron_polaron_mass_m_e": 0.8, "hole_frohlich_coupling": null, "hole_polaron_binding_meV": null, "hole_polaron_mass_m_e": null, "mean_longitudinal_polar_phonon_meV": 50}, "ground_state": {"method": "r²SCAN", "program": "dft", "energy_above_hull_meV_per_atom": 0, "magnetic_order": "none"}, "notes_on_the_results": {"notes": ["ε∞ is 2.85 and ε₀ is 7.58, and 1/ε∞ − 1/ε₀, as a mean over directions, is 0.220. The longitudinal polar modes that screen most lie between 19 and 166 meV. One mean stands for them only roughly.", "Electrons, at Γ: the conductivity mass is 0.47, and α uses ⟨√m⟩² = 0.47. Summed over the polar modes, α is 2.68, and with a mean phonon of 49 meV the length √(ħ/2mω) is 12.8 Å. The polaron is bound by 137 meV, and its mass is 0.80.", "Holes, at a point near k = (0.62, −0.24, 0.33): their bands are flat in some direction, so they have no mass, and the model doesn't apply."]}, "run_times": {"this_property": ["r²SCAN DFPT Γ-point phonons, permittivity and Born charges with their ground state (26 atoms, 48 k-points, further k-points of its own for the field's response): 46 s on 16 vCPUs (AMD EPYC).", "r²SCAN single point with band energies, 2 runs (26 atoms, 48 k-points): 15 s (bands at 56 k-points) and 65 s (bands at 197 k-points) on 16 vCPUs (Intel Xeon).", "r²SCAN single point with band energies (26 atoms, 48 k-points, bands at 1 k-point): 16 s on 4 vCPUs (Intel Xeon).", "Together these used 35 vCPU-minutes."]}}